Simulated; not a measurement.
{"formula": "Na2CoAuH6", "space_group": "P-3m1", "property": "electric field gradients and quadrupole couplings", "method": {"name": "r²SCAN", "program": "dft", "known_error": "These runs use's own PAW data, which differ from the ground state's."}, "notes": ["The gradients are for atoms at rest. Vzz is the tensor's principal value of largest size. A coupling is the size of eQVzz/h, for the isotope's tabulated quadrupole moment Q (Stone, IAEA, INDC(NDS)-0833, 2021).", "Spin–orbit coupling is left out, which can move the gradients at and beside Au. In our tests it moved some heavy elements' by next to nothing, and Bi's in Bi₂Se₃ by over half.", "Our tests had no ²H.", "The remaining notes are on the crystal's structure and ground state.", "The gap in r²SCAN is typically 20 to 30% too narrow, by our tests.", "With spin–orbit coupling a gap in r²SCAN is usually too narrow, so it needn't be nearer the real one than the gap without.", "r²SCAN puts the magnetic metals Cr, Fe and Co too low in energy beside many of their compounds, so this crystal's energy above the hull may be too high."], "structure": {"cell": {"a": 5.005, "c": 5.055}, "sites": [["Na", "2d", "1/3", "2/3", 0.187], ["Co", "1a", 0, 0, 0], ["Au", "1b", 0, 0, 0.5], ["H", "6i", 0.1482, 0.8518, 0.833]], "relaxed_in": "r²SCAN", "starting_structure": "a calculated one from the Alexandria database"}, "values": {"sites": {"Na": {"Vzz_1e21_V_per_m2": 1.12, "asymmetry": 0.0, "isotope": "23Na", "quadrupole_coupling_size_MHz": 2.81, "highest_NQR_line_MHz": 1.4}, "Co": {"Vzz_1e21_V_per_m2": 3.82, "asymmetry": 0.0, "isotope": "59Co", "quadrupole_coupling_size_MHz": 38.8, "highest_NQR_line_MHz": 8.32}, "Au": {"Vzz_1e21_V_per_m2": -48.8, "asymmetry": 0.0, "Vzz_axis": "along c", "isotope": "197Au", "quadrupole_coupling_size_MHz": 645, "highest_NQR_line_MHz": 323}, "H": {"Vzz_1e21_V_per_m2": 0.96, "asymmetry": 0.06, "isotope": "2H", "quadrupole_coupling_size_MHz": 0.066, "highest_NQR_line_MHz": 0.051}}}, "ground_state": {"method": "r²SCAN", "program": "dft", "energy_above_hull_meV_per_atom": 51, "magnetic_order": "none"}, "notes_on_the_results": {"notes": ["By Löwdin's projections in the DFT code, Au's d orbitals hold 9.74 electrons, and dxy + dx²−y² − (dxz + dyz)/2 − dz² is +0.12, with z along the axis of Vzz. These counts move charge from anions to cations, so they compare only between sites with like neighbours, and to about 0.03 electron. A positive imbalance makes Vzz more positive, but uneven p orbitals, which aren't counted, often outweigh it.", "The gradient at Au is less sure than the known error says. Those of linear gold(I) were 11 to 38% too small, and those of square-planar gold(III) up to 1.9 mm/s off, most of all where the measured one is near zero."]}, "run_times": {"this_property": ["r²SCAN single point with electric field gradients (10 atoms, 486 k-points): 26 s on 4 vCPUs (Intel Xeon).", "r²SCAN single point (10 atoms, 486 k-points): 19 s on 4 vCPUs (Intel Xeon).", "Together these used 3.0 vCPU-minutes."]}}